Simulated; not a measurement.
{"series": "WS₂ on one layer, parallel, on a common lattice", "what_changes": "the lower layer", "about": "These values are gathered from the members' own records, and the series may have further members that aren't given here. A pair of members is compared in the methods that have both. The methods disagree on it if two put it in opposite orders, each by more than any stated margin, and it's otherwise too close to tell if one is within that margin. Signs are counted likewise. A percentage is null where the mean size is within the margin. Agreement between methods doesn't show that they're right.", "quantities": [{"quantity": "the size of the change in the potential's step between the two hollow stackings, in mV", "methods_and_checks": ["Plane-wave PAW DFT in VASP, for free-standing layers with static nuclei, each in its method's own structure. Any values in HSE06 or the RPA are instead single points on the r²SCAN+rVV10 structures. Each layer's type of structure is assumed, and it may never have been made in that form. r²SCAN+rVV10's steps are 10% off measured ones in bilayers and 20% in thicker stacks, for BN and dichalcogenides. It puts MoS₂'s above those of WS₂, MoSe₂ and WSe₂, where the one study of all four puts it lowest. Barriers, binding energies and gaps weren't checked against measurements, and the one wall's width that was is 51% too large. "], "members": [{"member": "MoS₂", "r²SCAN+rVV10": 107.7, "LDA": 164.9, "HSE06-D3(BJ)": 97.5}, {"member": "WS₂", "r²SCAN+rVV10": 106.3, "LDA": 159.8, "HSE06-D3(BJ)": 95.2}], "agreement": {"margin": 1.0, "all methods": {"on_each_member's_sign": {"agree": 2, "disagree": 0}, "on_each_pair's_order": {"agree": 0, "disagree": 0, "too_close_to_tell": 1}}, "LDA against r²SCAN+rVV10": {"on_each_member's_sign": {"agree": 2, "disagree": 0}, "on_each_pair's_order": {"agree": 1, "disagree": 0}, "mean_difference": 55.4, "mean_absolute_difference_as_percent_of_the_mean_size": 51.7, "mean_absolute_difference_in_changes_between_members_as_percent_of_their_mean_size": 264.3}, "HSE06-D3(BJ) against r²SCAN+rVV10": {"on_each_member's_sign": {"agree": 2, "disagree": 0}, "on_each_pair's_order": {"agree": 1, "disagree": 0}, "mean_difference": -10.6, "mean_absolute_difference_as_percent_of_the_mean_size": 10.0, "mean_absolute_difference_in_changes_between_members_as_percent_of_their_mean_size": 64.3}}}, {"quantity": "the barrier to sliding out of the lower hollow, in meV per cell"}, {"quantity": "the binding energy, in meV/Å²"}, {"quantity": "the spacing in the lower hollow, in Å", "methods_and_checks": ["Plane-wave PAW DFT in VASP, for free-standing layers with static nuclei, each in its method's own structure. Any values in HSE06 or the RPA are instead single points on the r²SCAN+rVV10 structures. Each layer's type of structure is assumed, and it may never have been made in that form. r²SCAN+rVV10's steps are 10% off measured ones in bilayers and 20% in thicker stacks, for BN and dichalcogenides. It puts MoS₂'s above those of WS₂, MoSe₂ and WSe₂, where the one study of all four puts it lowest. Barriers, binding energies and gaps weren't checked against measurements, and the one wall's width that was is 51% too large. "], "members": [{"member": "MoS₂", "r²SCAN+rVV10": 3.12, "LDA": 2.908}, {"member": "WS₂", "r²SCAN+rVV10": 3.137, "LDA": 2.934}], "agreement": {"margin": 0.005, "all methods": {"on_each_member's_sign": {"agree": 2, "disagree": 0}, "on_each_pair's_order": {"agree": 1, "disagree": 0}}, "LDA against r²SCAN+rVV10": {"on_each_member's_sign": {"agree": 2, "disagree": 0}, "on_each_pair's_order": {"agree": 1, "disagree": 0}, "mean_difference": -0.208, "mean_absolute_difference_as_percent_of_the_mean_size": 6.6, "mean_absolute_difference_in_changes_between_members_as_percent_of_their_mean_size": 52.9}}}, {"quantity": "the gap in the hollow that is lower in r²SCAN+rVV10, in eV", "methods_and_checks": ["Plane-wave PAW DFT in VASP, for free-standing layers with static nuclei, each in its method's own structure. Any values in HSE06 or the RPA are instead single points on the r²SCAN+rVV10 structures. Each layer's type of structure is assumed, and it may never have been made in that form. r²SCAN+rVV10's steps are 10% off measured ones in bilayers and 20% in thicker stacks, for BN and dichalcogenides. It puts MoS₂'s above those of WS₂, MoSe₂ and WSe₂, where the one study of all four puts it lowest. Barriers, binding energies and gaps weren't checked against measurements, and the one wall's width that was is 51% too large. "], "members": [{"member": "MoS₂", "r²SCAN+rVV10": 1.263, "LDA": 1.252, "HSE06": 1.648}, {"member": "WS₂", "r²SCAN+rVV10": 1.513, "LDA": 1.338, "HSE06": 1.912}], "agreement": {"margin": 0.02, "all methods": {"on_each_member's_sign": {"agree": 2, "disagree": 0}, "on_each_pair's_order": {"agree": 1, "disagree": 0}}, "LDA against r²SCAN+rVV10": {"on_each_member's_sign": {"agree": 2, "disagree": 0}, "on_each_pair's_order": {"agree": 1, "disagree": 0}, "mean_difference": -0.093, "mean_absolute_difference_as_percent_of_the_mean_size": 6.7, "mean_absolute_difference_in_changes_between_members_as_percent_of_their_mean_size": 65.6}, "HSE06 against r²SCAN+rVV10": {"on_each_member's_sign": {"agree": 2, "disagree": 0}, "on_each_pair's_order": {"agree": 1, "disagree": 0}, "mean_difference": 0.392, "mean_absolute_difference_as_percent_of_the_mean_size": 28.2, "mean_absolute_difference_in_changes_between_members_as_percent_of_their_mean_size": 5.6}}}]}